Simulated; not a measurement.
{"material": "amorphous Sb₃₉Ge₂₃Te₂₃Se₁₅", "family": "selector and phase-change alloys", "design": {"base": "Sb", "second": "Te", "second_percent": 23, "third": "Ge", "third_percent": 23, "fourth": "Se", "fourth_percent": 15}, "nominal_atomic_percent": {"Ge": 23.0, "Sb": 39.0, "Se": 15.0, "Te": 23.0}, "method": "One cell of this glass, which learned potentials quenched from the melt and DFT then relaxed. One cell's values scatter about the glass's. The melts were cooled under a load, which was chosen to bring six trial glasses near their measured densities. So fast a quench leaves more disorder than a real glass has, and the composition may really crystallise or unmix. VASP then calculated the cells in r²SCAN+rVV10 at one k-point, without spin. A cell counts as relaxed if no force is over 0.15 eV/Å. A learned potential proposes how the ions follow a strain or a field, and directions in which it slides are pinned. That can leave one cell's modulus a fifth too high. The moduli are Voigt's averages, an upper bound. Neighbours are counted within 0.4 Å of the sum of their covalent radii but not across four-membered rings, and their means are over the atoms. The mean bond length averages each kind of bond's median. The formation energy is from the elements' crystals and molecules, whose runs had their own cutoff and k-meshes, with no correction. The electrons' responses are plain r²SCAN's. The spectrum is of independent electrons on a finer mesh, with the empty bands raised by HSE06's shift. Tauc's line is fitted where α is 100,000 to 400,000 per cm. The index is at 1550 nm, from that spectrum alone. The index leaves out the defects' absorption, below the Tauc gap or under 0.25 eV in r²SCAN. A nearly gapless cell's index can be a fifth from the others'.", "check_against_measurements": {"summary": "Against measurements on chalcogenide films and glasses, this method's mean error, and its root-mean-square error in a change, were: density 3% low and 4% (32 cases, and 1 with no value); Young's modulus 14% low and 20% (32 cases); index 7% high and 11% (18 cases); dielectric constant κ 4% high and 24% (8 cases, and 2 with no value); Tauc gap 22% low and 29% (27 cases). Over amorphous materials of all sorts, they were 1% high and 2% for 50 bond lengths, and 1% high and 13% for 53 coordination numbers. Between like materials the Tauc gap did no better than predicting no change. There were too few cases to judge dielectric constant κ. No formation energy or thermal conductivity was compared.", "properties": {"density": {"bar": "met", "least_change_taken_as_resolved": "10%"}, "Young's modulus": {"bar": "missed, with an error in a change of 20%, against a bar of 13% and 44% for predicting no change", "least_change_taken_as_resolved": "22%"}, "refractive index": {"bar": "missed, with an error in a change of 11%, against a bar of 3.5% and 22% for predicting no change", "least_change_taken_as_resolved": "13%"}, "mean bond length": {"bar": "missed, with an error in a change of 2.7% among films, against a bar of 2% and 22% for predicting no change", "least_change_taken_as_resolved": "4%"}, "mean coordination number": {"bar": "missed, with an error in a change of 13% (15% among films), against a bar of 10% and 69% for predicting no change", "least_change_taken_as_resolved": "17%"}}, "failed": {"Tauc gap, between like materials": "an error in a change of 29%, against a bar of 9% and 24% for predicting no change"}}, "atoms_in_the_cell": {"Ge": 23, "Sb": 38, "Se": 15, "Te": 23}, "density_g_per_cm3": 5.603, "youngs_modulus_gpa": 28.503, "mean_coordination": 3.01, "mean_bond_length_angstrom": 2.74, "formation_energy_ev_per_atom": 0.023, "refractive_index": 5.208, "tauc_gap_ev": 0.352, "bulk_modulus_gpa": 20.466, "shear_modulus_gpa": 11.24, "hse06_gap_between_levels_at_gamma_ev": 0.635, "failures": ["It gave no response to a field. Its Born charges missed their sum rule by over 0.1 e an atom, as a stalled run's can, and it is left out."], "structure_from_the_learned_potential": {"cubic_cell_side_angstrom": 14.453, "positions_angstrom": {"Ge": [[6.079, 6.913, 3.57], [4.865, 4.404, 6.538], [1.168, 8.075, 6.884], [3.185, 6.361, 9.317], [2.116, 6.417, 5.202], [10.005, 7.432, 3.276], [5.334, 0.103, 3.741], [13.624, 12.496, 14.193], [4.434, 0.355, 1.469], [2.668, 13.145, 9.155], [6.366, 10.321, 10.601], [13.187, 1.472, 0.232], [5.021, 13.548, 8.566], [10.947, 6.935, 11.682], [8.876, 12.358, 8.239], [10.482, 13.982, 1.016], [12.751, 3.323, 1.798], [8.604, 9.698, 11.658], [1.395, 13.242, 13.328], [5.417, 1.426, 7.815], [6.269, 12.812, 10.538], [3.001, 2.064, 7.863], [2.561, 1.704, 5.431]], "Sb": [[7.288, 12.829, 3.053], [3.936, 10.238, 1.164], [2.408, 11.422, 11.232], [9.442, 5.419, 6.999], [6.748, 1.632, 5.46], [11.577, 0.675, 8.99], [13.995, 5.263, 13.321], [7.917, 6.773, 9.236], [4.014, 9.149, 10.07], [13.71, 9.927, 4.052], [13.871, 1.985, 7.872], [9.314, 12.003, 12.832], [12.048, 3.853, 6.361], [11.732, 9.416, 0.249], [0.601, 4.056, 2.998], [12.575, 7.7, 2.464], [9.476, 10.562, 5.492], [7.113, 5.809, 11.835], [1.527, 1.002, 9.784], [4.269, 7.749, 12.601], [5.592, 12.002, 6.527], [12.051, 11.37, 12.32], [2.774, 2.417, 0.935], [6.699, 14.166, 0.143], [4.765, 13.569, 12.549], [1.05, 1.499, 13.28], [7.02, 2.336, 9.78], [10.78, 3.001, 3.586], [7.933, 8.747, 2.048], [10.56, 4.52, 10.583], [4.822, 3.646, 13.735], [0.981, 12.049, 7.404], [1.674, 6.879, 1.322], [9.805, 11.133, 1.577], [8.758, 13.712, 10.548], [9.078, 5.042, 2.356], [14.425, 10.689, 9.748], [8.013, 13.491, 5.89]], "Se": [[9.549, 0.812, 2.86], [12.952, 13.939, 1.657], [5.984, 4.757, 9.505], [11.198, 11.535, 3.804], [7.265, 4.898, 4.237], [14.028, 10.523, 1.002], [11.864, 5.064, 0.434], [13.201, 7.525, 12.324], [13.452, 8.988, 6.516], [10.934, 11.356, 7.516], [2.528, 4.436, 7.637], [10.086, 7.954, 5.61], [0.941, 7.508, 9.19], [0.45, 1.778, 4.26], [3.987, 3.29, 4.379]], "Te": [[6.728, 2.435, 1.077], [5.943, 10.799, 13.766], [3.278, 13.609, 5.038], [4.469, 1.826, 11.502], [13.113, 3.468, 11.335], [2.51, 12.76, 1.316], [13.403, 13.337, 10.569], [4.767, 7.12, 5.952], [9.286, 2.604, 7.803], [11.982, 6.018, 8.244], [9.104, 7.755, 13.495], [10.347, 8.727, 9.851], [4.398, 6.102, 1.523], [13.513, 5.709, 4.768], [12.516, 14.45, 6.459], [1.959, 8.64, 3.532], [2.859, 10.11, 6.694], [11.003, 1.106, 13.317], [8.728, 3.704, 12.708], [1.984, 9.036, 13.704], [2.682, 5.492, 11.827], [7.319, 10.145, 8.065], [6.16, 10.311, 3.691]]}}, "structure_relaxed_by_dft": {"cubic_cell_side_angstrom": 14.561, "positions_angstrom": {"Ge": [[6.103, 7.125, 3.762], [4.996, 4.332, 6.958], [1.277, 8.015, 7.002], [3.279, 6.486, 9.583], [2.244, 6.206, 5.447], [10.245, 7.423, 3.036], [5.173, 14.364, 3.772], [13.664, 12.663, 14.159], [4.31, 0.203, 1.474], [2.627, 13.113, 9.223], [6.463, 10.422, 10.707], [13.308, 1.64, 0.052], [5.019, 13.561, 8.616], [11.024, 6.979, 11.667], [9.053, 12.598, 8.463], [10.44, 14.329, 0.661], [12.847, 3.417, 1.7], [8.743, 9.867, 11.767], [1.283, 13.463, 13.179], [5.384, 1.348, 7.865], [6.278, 12.9, 10.655], [2.918, 1.954, 7.905], [2.49, 1.583, 5.462]], "Sb": [[7.316, 12.85, 3.141], [3.791, 10.553, 1.405], [2.418, 11.43, 11.383], [9.539, 5.804, 6.601], [6.347, 1.686, 5.299], [11.378, 0.698, 8.834], [14.066, 5.36, 13.321], [8.114, 6.601, 9.459], [4.129, 9.214, 10.264], [13.982, 9.849, 4.117], [13.821, 2.036, 7.976], [9.39, 12.087, 13.198], [11.77, 3.947, 6.318], [11.868, 9.52, 0.344], [0.54, 4.122, 3.035], [12.881, 7.658, 2.407], [9.695, 11.023, 5.621], [7.09, 6.011, 12.084], [1.361, 0.868, 9.791], [4.406, 7.935, 12.869], [5.805, 11.998, 6.622], [12.074, 11.419, 12.385], [2.766, 2.369, 0.909], [6.609, 14.141, 0.138], [4.681, 13.68, 12.605], [1.069, 1.649, 13.225], [7.016, 2.257, 9.911], [10.82, 3.082, 3.437], [8.236, 8.969, 1.901], [10.427, 4.654, 10.377], [4.87, 3.605, 13.939], [0.954, 11.902, 7.505], [1.897, 6.747, 1.346], [10.038, 11.275, 1.784], [8.778, 13.782, 10.935], [9.115, 5.109, 2.182], [14.555, 10.611, 9.927], [8.155, 13.629, 5.902]], "Se": [[9.736, 0.828, 2.793], [12.901, 14.194, 1.407], [6.096, 4.727, 9.544], [11.629, 11.591, 3.969], [7.511, 5.137, 4.269], [14.041, 10.768, 1.057], [11.905, 5.164, 0.372], [13.235, 7.639, 12.365], [13.66, 8.971, 6.587], [11.125, 11.551, 7.7], [2.638, 4.368, 7.88], [10.393, 7.927, 5.356], [1.025, 7.589, 9.343], [0.417, 1.83, 4.24], [4.132, 3.095, 4.512]], "Te": [[6.803, 2.301, 1.063], [5.821, 10.909, 14.077], [3.01, 13.557, 5.061], [4.529, 1.861, 11.572], [13.304, 3.681, 11.257], [2.24, 12.99, 1.211], [13.42, 13.29, 10.557], [4.866, 6.975, 6.252], [9.333, 2.549, 7.814], [11.946, 6.17, 8.276], [9.104, 7.788, 13.457], [10.433, 8.867, 9.917], [4.64, 6.079, 1.581], [13.619, 5.713, 4.865], [12.565, 0.117, 6.376], [2.1, 8.41, 3.656], [2.936, 10.064, 6.775], [11.149, 1.435, 13.194], [8.667, 3.807, 12.713], [2.071, 9.111, 14.098], [2.709, 5.707, 12.147], [7.503, 10.286, 8.221], [6.469, 10.195, 3.778]]}}, "run_times": ["melt and quench on a learned NEP in LAMMPS, and an anneal on PET-MAD-S 1.6, 6 runs (99 to 101 atoms): 763 to 1,038 s each on 4 vCPUs (AMD EPYC, Intel Xeon).", "r²SCAN+rVV10 relaxation in VASP, 6 runs (99 to 101 atoms): 697 to 1,914 s each on 16 vCPUs (AMD EPYC, Intel Xeon).", "r²SCAN response to a field in VASP, with no result, 3 runs: 98 to 18,355 s each on 16 vCPUs (AMD EPYC).", "r²SCAN+rVV10 elastic constants in VASP, 6 runs (99 to 101 atoms): 852 to 1,555 s each on 16 vCPUs (AMD EPYC, Intel Xeon).", "HSE06 levels in VASP, 4 runs (99 to 101 atoms): 207 to 248 s each on 16 vCPUs (AMD EPYC, Intel Xeon).", "r²SCAN optical spectrum in VASP, 4 runs (99 to 101 atoms): 506 to 636 s each on 16 vCPUs (AMD EPYC, Intel Xeon).", "r²SCAN response to a field in VASP (99 atoms): 5,581 s on 16 vCPUs (AMD EPYC)."]}